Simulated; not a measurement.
{"formula": "Ba2Pd6InSb", "space_group": "R-3m", "property": "Bader charges", "method": {"name": "r²SCAN, with Bader's analysis of the density", "program": "our DFT code", "known_error": "In our tests on over 100 crystals, our DFT code's and VASP's mean charges of an element differed by 0.01 e in the median, and by about 0.3 e at most, in perchlorates, where our DFT code's match a calculation with all the electrons."}, "notes": ["A Bader charge is not an oxidation state: in a salt it's usually smaller, and in an alloy it also counts how the atoms share the space.", "Our own script averages the atoms' charges, and gives any maximum of the density on a bond between two like atoms of a non-metal or metalloid to those atoms.", "Electrons between the atoms, as in an electride, count as an atom's unless the density has a maximum there.", "The values leave out spin–orbit coupling."], "values": {"mean_charges_e": {"Ba": 1.37, "Pd": -0.56, "In": 0.47, "Sb": 0.16}, "mean_basin_volumes_Å3": {"Ba": 29.4, "Pd": 23.8, "In": 21.5, "Sb": 23.8}}, "structure": {"cell": {"a": 6.934, "c": 17.783}, "sites": [["Ba", "6c", 0, 0, 0.2782], ["Pd", "18h", 0.1313, 0.8687, 0.1196], ["In", "3a", 0, 0, 0], ["Sb", "3b", 0, 0, 0.5]], "relaxed_in": "r²SCAN", "starting_structure": "a calculated one from the Alexandria database"}, "ground_state": {"method": "r²SCAN", "program": "our DFT code", "energy_above_hull_meV_per_atom": 80, "magnetic_order": "none"}, "notes_on_the_results": {"notes": ["The remaining notes are on the crystal's structure and ground state.", "The crystal's relaxation began in space group C2/m with 10 atoms in the primitive cell, and ended within 0.03 Å of the higher symmetry of space group R-3m."]}, "run_times": {"this_property": ["Our DFT code, r²SCAN single point with Bader charges (10 atoms, 7×7×7 k-mesh): 13 s on 16 vCPUs (AMD EPYC)."]}}